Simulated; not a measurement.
{"formula": "Ba4SrGa5Sn", "space_group": "P-6m2", "property": "electric field gradients and quadrupole couplings", "method": {"name": "r²SCAN", "program": "dft", "known_error": "In our tests on 74 crystals, 83 quadrupole couplings of various elements lay typically 10% from the measured ones, and within 25% four times in five, though small ones can be far off."}, "notes": ["The gradients are for atoms at rest. Vzz is the tensor's principal value of largest size. A coupling is the size of eQVzz/h, for the isotope's tabulated quadrupole moment Q (Stone, IAEA, INDC(NDS)-0833, 2021). A site's number counts its element's sites in the structure's order.", "Spin–orbit coupling is left out, which can move the gradients at and beside Sn. In our tests it moved some heavy elements' by next to nothing, and Bi's in Bi₂Se₃ by over half."], "caution": "Some of these results are doubtful; see the notes after them.", "structure": {"cell": {"a": 5.958, "c": 10.861}, "sites": [["Ba", "2g", 0, 0, 0.3302], ["Ba", "2h", "1/3", "2/3", 0.204], ["Sr", "1e", "2/3", "1/3", 0], ["Ga", "2i", "2/3", "1/3", 0.3269], ["Ga", "3k", 0.485, 0.515, 0.5], ["Sn", "1a", 0, 0, 0]], "relaxed_in": "r²SCAN", "starting_structure": "a calculated one from the Open Quantum Materials Database"}, "values": {"sites": {"Ba1": {"Vzz_1e21_V_per_m2": 2.06, "asymmetry": 0.0, "isotope": "137Ba", "quadrupole_coupling_size_MHz": 11.8, "highest_NQR_line_MHz": 5.88}, "Ba2": {"Vzz_1e21_V_per_m2": -5.8, "asymmetry": 0.0, "isotope": "137Ba", "quadrupole_coupling_size_MHz": 33.1, "highest_NQR_line_MHz": 16.6}, "Sr": {"Vzz_1e21_V_per_m2": -0.85, "asymmetry": 0.0, "isotope": "87Sr", "quadrupole_coupling_size_MHz": 6.26, "highest_NQR_line_MHz": 1.04}, "Ga1": {"Vzz_1e21_V_per_m2": -1.18, "asymmetry": 0.0, "Vzz_axis": "along c", "isotope": "69Ga", "quadrupole_coupling_size_MHz": 4.9, "highest_NQR_line_MHz": 2.45}, "Ga2": {"Vzz_1e21_V_per_m2": -4.44, "asymmetry": 0.42, "Vzz_axis": "along c", "isotope": "69Ga", "quadrupole_coupling_size_MHz": 18.4, "highest_NQR_line_MHz": 9.45}, "Sn": {"Vzz_1e21_V_per_m2": -1.24, "asymmetry": 0.0}}}, "ground_state": {"method": "r²SCAN", "program": "dft", "energy_above_hull_meV_per_atom": 12, "magnetic_order": "none"}, "notes_on_the_results": {"notes": ["At Ga1, a coarser mesh of k-points changes the gradient by 17%.", "By Löwdin's projections, Ga1's p orbital along the axis of Vzz holds 0.79 electrons, and the two across it 0.71 each on average; Ga2's p orbital along the axis of Vzz holds 0.76 electrons, and the two across it 0.67 each on average. These counts move charge from anions to cations, so they compare only between sites with like neighbours, and to about 0.03 electron. In our tests an imbalance of under 0.2 electron followed the gradient poorly.", "At Ba1, Ba2, Sr and Sn, a coarser mesh of k-points may change the gradient by up to a quarter, or by 0.04 × 10²¹ V/m² where it is small."]}, "run_times": {"this_property": ["r²SCAN single point with electric field gradients (11 atoms, 726 k-points): 19 s on 16 vCPUs (AMD EPYC).", "r²SCAN single point with electric field gradients (11 atoms, 405 k-points): 22 s on 4 vCPUs (AMD EPYC).", "r²SCAN single point (11 atoms, 405 k-points): 32 s on 4 vCPUs (AMD EPYC).", "Together these used 8.7 vCPU-minutes."]}}